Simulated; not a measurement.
{"formula": "Hf5Ru4Pd", "space_group": "P4/mmm", "property": "Mössbauer parameters", "of": {"nucleus": "99Ru"}, "method": {"name": "r²SCAN", "program": "dft", "known_error": "In our tests its isomer shifts missed 11 measured ones by 0.06 mm/s on average, of a range of 1.9."}, "notes": ["The parameters are for atoms at rest. Velocities are for the γ ray of 89.4 keV. The coupling is eQVzz, for the excited level's tabulated quadrupole moment Q of +231 mb (Stone, IAEA, INDC(NDS)-0833, 2021). A site's number counts its element's sites in the structure's order.", "The isomer shift is against Ru metal, from the density at the nucleus by a straight line that is fitted to the measured shifts of 11 sites. Four of those are complex ions, which we calculated in salts of our own choice. We haven't compared this nucleus's calculated couplings with measured ones.", "Spin–orbit coupling is left out, which can move the gradients at and beside Hf. In our tests it moved some heavy elements' by next to nothing, and Bi's in Bi₂Se₃ by over half."], "values": {"sites": {"Ru1": {"isomer_shift_mm_per_s": -0.08, "quadrupole_coupling_mm_per_s": 0.1, "Vzz_1e21_V_per_m2": 1.25, "asymmetry": 0, "Vzz_axis": "along c"}, "Ru2": {"isomer_shift_mm_per_s": -0.04, "quadrupole_coupling_mm_per_s": 0.05, "Vzz_1e21_V_per_m2": 0.61, "asymmetry": 0, "Vzz_axis": "along c"}}, "mean_isomer_shift_mm_per_s": -0.06}, "structure": {"cell": {"a": 3.209, "c": 16.645}, "sites": [["Hf", "1a", 0, 0, 0], ["Hf", "2g", 0, 0, 0.1955], ["Hf", "2g", 0, 0, 0.3923], ["Ru", "2h", 0.5, 0.5, 0.0978], ["Ru", "2h", 0.5, 0.5, 0.2945], ["Pd", "1d", 0.5, 0.5, 0.5]], "relaxed_in": "r²SCAN", "starting_structure": "a calculated one from the Alexandria database"}, "ground_state": {"method": "r²SCAN", "program": "dft", "energy_above_hull_meV_per_atom": 32, "magnetic_order": "none"}, "notes_on_the_results": {"notes": ["At Ru1, a coarser mesh of k-points changes the quadrupole coupling by 0.01 mm/s.", "At Ru2, a coarser mesh of k-points changes the quadrupole coupling by 0.01 mm/s.", "By Löwdin's projections, Ru1's d orbitals hold 7.42 electrons, and dxy + dx²−y² − (dxz + dyz)/2 − dz² is −0.03, with z along the axis of Vzz; Ru2's d orbitals hold 7.41 electrons, and dxy + dx²−y² − (dxz + dyz)/2 − dz² is −0.05, with z along the axis of Vzz. These counts move charge from anions to cations, so they compare only between sites with like neighbours, and to about 0.03 electron. A positive imbalance makes Vzz more positive, but uneven p orbitals, which aren't counted, often outweigh it."]}, "run_times": {"this_property": ["r²SCAN single point with electric field gradients, 2 runs (10 atoms): 14 s (1,176 k-points) and 21 s (2,352 k-points) on 16 vCPUs (AMD EPYC).", "r²SCAN single point (10 atoms, 484 k-points): 33 s on 4 vCPUs (AMD EPYC).", "Together these used 12 vCPU-minutes."]}}